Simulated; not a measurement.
{"material": "amorphous Hf₀.₆Si₀.₄O₁.₇₁N₀.₁₉ on 4H-SiC", "family": "amorphous insulators on GaN and silicon carbide", "design": {"channel": "4H-SiC", "host": "Hf", "guest": "Si", "share": 0.4, "nitrogen": 0.1}, "what": "one periodic stack of amorphous Hf₀.₆Si₀.₄O₁.₇₁N₀.₁₉ and 4H-SiC(0001), with two interfaces", "formula": "Hf21C120H24N8O70Si134", "method": "Quenched from the melt with the learned potential PET-MAD, and partly relaxed in r²SCAN with the channel's inner planes held. The barriers use this stack's line-up, HSE06 edges for the channel, and dielectric-dependent PBE0 edges for the vibrating glass. The channel is two mirrored halves, whose backs are capped with hydrogen and face each other across a gap.", "check_against_measurements": {"summary": "Barriers for holes were compared with 18 photoemission values from three groups, mostly of simple oxides on GaN. A change of insulator within one group's values was 0.63 eV off, against 1.03 eV for predicting no change, but among the metal oxides alone it was hardly better than predicting no change. Barriers for electrons failed the same check (1.6 eV off, no better than no change), and oxynitrides, the interface's own dipole and the other properties are unchecked.", "properties": {"barrier for holes": {"bar": "missed, with an error in a change of 0.63 eV, where 0.5 was allowed and predicting no change gives 1.03", "least_change_taken_as_resolved": "0.65 eV"}}, "failed": {"barrier for electrons": "an error in a change of 1.63 eV, against a bar of 0.50 and 1.60 for predicting no change"}}, "known_limit": "Against 12 measured cases on GaN and SiC, ten of this method's conduction edges were within about 0.8 eV, as often high as low. MgO's was about 3 eV too low, and that of an oxide of Al and Ti 1.5 eV too high. So a change in the barrier for electrons between insulators was no better than predicting none.", "caveats": ["By our own rule, a cell is partly crystallised if its cations' strongest Bragg peak is over half a perfect crystal's. Glassy ones have 0.15 to 0.4 of it, and some lie between.", "The hybrid's gaps of these glasses can miss those of real films by about 2 eV either way. Silica's is 9.9 eV against a measured 8.9 (Afanas'ev and Stesmans, 2000), and MgO's barriers on GaN are 2.3 eV for holes and 0.1 for electrons, against a measured 1.2 and 2.8 (Supardan and colleagues, 2019)."], "against_photoemission": "This very pair wasn't compared. In the check's HfO₂ on 4H-SiC, the insulator's conduction edge over the channel's valence edge is 0.23 eV above one group's measured value, and the barrier for holes is 0.57 eV above one group's measured value. Nitrogen moves the valence edge, and this design may miss by another amount.", "quench_ps": 13.8, "partly_crystallised": false, "strongest_bragg_peak_of_the_cations": 0.176, "barriers_ev": {"electrons": 1.093, "holes": 2.114}, "r2scan_gap_at_one_k_point_ev": 2.998, "largest_force_left_ev_angstrom": 0.131, "structure_from_learned_potential": {"lattice_angstrom": [[9.228, 5.328, 0.0], [-9.228, 5.328, 0.0], [0.0, 0.0, 46.473]], "sites_fractional": [["Si", 0.9991, 0.5032, 0.5903], ["Si", 0.1633, 0.8342, 0.5904], ["Si", 0.9999, 0.0033, 0.5894], ["Si", 0.1684, 0.3368, 0.5884], ["Si", 0.3312, 0.6674, 0.5904], ["Si", 0.3291, 0.1661, 0.5913], ["Si", 0.4932, 0.504, 0.5915], ["Si", 0.6663, 0.8374, 0.5882], ["Si", 0.5001, 0.0037, 0.5902], ["Si", 0.6666, 0.3347, 0.5903], ["Si", 0.8249, 0.6671, 0.589], ["Si", 0.8351, 0.1712, 0.5886], ["C", 0.1655, 0.6687, 0.577], ["C", 0.3319, 0.0011, 0.5768], ["C", 0.1667, 0.1687, 0.5757], ["C", 0.333, 0.5036, 0.5753], ["C", 0.4976, 0.8355, 0.5768], ["C", 0.498, 0.3361, 0.5787], ["C", 0.661, 0.6668, 0.5756], ["C", 0.8332, 0.0038, 0.5759], ["C", 0.6667, 0.1694, 0.5758], ["C", 0.8319, 0.5029, 0.5768], ["C", 0.9953, 0.8322, 0.5764], ["C", 0.0001, 0.3374, 0.5758], ["Si", 0.1665, 0.6669, 0.5359], ["Si", 0.333, 0.0002, 0.536], ["Si", 0.167, 0.1669, 0.5355], ["Si", 0.3339, 0.5008, 0.5353], ["Si", 0.4991, 0.8335, 0.5358], ["Si", 0.4992, 0.3339, 0.5366], ["Si", 0.6652, 0.666, 0.5353], ["Si", 0.8335, 0.0008, 0.5353], ["Si", 0.6665, 0.1672, 0.5354], ["Si", 0.8332, 0.5006, 0.5357], ["Si", 0.9991, 0.8329, 0.5357], ["Si", 0.0001, 0.3342, 0.5354], ["C", 0.1667, 0.5, 0.5221], ["C", 0.3333, 0.8333, 0.5221], ["C", 0.1667, 1.0, 0.5221], ["C", 0.3333, 0.3333, 0.5221], ["C", 0.5, 0.6667, 0.5221], ["C", 0.5, 0.1667, 0.5221], ["C", 0.6667, 0.5, 0.5221], ["C", 0.8333, 0.8333, 0.5221], ["C", 0.6667, 1.0, 0.5221], ["C", 0.8333, 0.3333, 0.5221], ["C", 0.0, 0.6667, 0.5221], ["C", 0.0, 0.1667, 0.5221], ["Si", 0.1667, 0.5, 0.4813], ["Si", 0.3333, 0.8333, 0.4813], ["Si", 0.1667, 1.0, 0.4813], ["Si", 0.3333, 0.3333, 0.4813], ["Si", 0.5, 0.6667, 0.4813], ["Si", 0.5, 0.1667, 0.4813], ["Si", 0.6667, 0.5, 0.4813], ["Si", 0.8333, 0.8333, 0.4813], ["Si", 0.6667, 1.0, 0.4813], ["Si", 0.8333, 0.3333, 0.4813], ["Si", 0.0, 0.6667, 0.4813], ["Si", 0.0, 0.1667, 0.4813], ["C", 0.1667, 0.6667, 0.4677], ["C", 0.3333, 0.0, 0.4677], ["C", 0.1667, 0.1667, 0.4677], ["C", 0.3333, 0.5, 0.4677], ["C", 0.5, 0.8333, 0.4677], ["C", 0.5, 0.3333, 0.4677], ["C", 0.6667, 0.6667, 0.4677], ["C", 0.8333, 0.0, 0.4677], ["C", 0.6667, 0.1667, 0.4677], ["C", 0.8333, 0.5, 0.4677], ["C", 0.0, 0.8333, 0.4677], ["C", 0.0, 0.3333, 0.4677], ["Si", 0.1667, 0.6667, 0.4271], ["Si", 0.3333, 0.0, 0.4271], ["Si", 0.1667, 0.1667, 0.4271], ["Si", 0.3333, 0.5, 0.4271], ["Si", 0.5, 0.8333, 0.4271], ["Si", 0.5, 0.3333, 0.4271], ["Si", 0.6667, 0.6667, 0.4271], ["Si", 0.8333, 0.0, 0.4271], ["Si", 0.6667, 0.1667, 0.4271], ["Si", 0.8333, 0.5, 0.4271], ["Si", 0.0, 0.8333, 0.4271], ["Si", 0.0, 0.3333, 0.4271], ["C", 1.0, 0.5, 0.4137], ["C", 0.1667, 0.8333, 0.4137], ["C", 0.0, 0.0, 0.4137], ["C", 0.1667, 0.3333, 0.4137], ["C", 0.3333, 0.6667, 0.4137], ["C", 0.3333, 0.1667, 0.4137], ["C", 0.5, 0.5, 0.4137], ["C", 0.6667, 0.8333, 0.4137], ["C", 0.5, 1.0, 0.4137], ["C", 0.6667, 0.3333, 0.4137], ["C", 0.8333, 0.6667, 0.4137], ["C", 0.8333, 0.1667, 0.4137], ["Si", 1.0, 0.5, 0.373], ["Si", 0.1667, 0.8333, 0.373], ["Si", 0.0, 0.0, 0.373], ["Si", 0.1667, 0.3333, 0.373], ["Si", 0.3333, 0.6667, 0.373], ["Si", 0.3333, 0.1667, 0.373], ["Si", 0.5, 0.5, 0.373], ["Si", 0.6667, 0.8333, 0.373], ["Si", 0.5, 1.0, 0.373], ["Si", 0.6667, 0.3333, 0.373], ["Si", 0.8333, 0.6667, 0.373], ["Si", 0.8333, 0.1667, 0.373], ["C", 0.1667, 0.6667, 0.3594], ["C", 0.3333, 0.0, 0.3594], ["C", 0.1667, 0.1667, 0.3594], ["C", 0.3333, 0.5, 0.3594], ["C", 0.5, 0.8333, 0.3594], ["C", 0.5, 0.3333, 0.3594], ["C", 0.6667, 0.6667, 0.3594], ["C", 0.8333, 0.0, 0.3594], ["C", 0.6667, 0.1667, 0.3594], ["C", 0.8333, 0.5, 0.3594], ["C", 0.0, 0.8333, 0.3594], ["C", 0.0, 0.3333, 0.3594], ["H", 0.1667, 0.6667, 0.3364], ["H", 0.3333, 0.0, 0.3364], ["H", 0.1667, 0.1667, 0.3364], ["H", 0.3333, 0.5, 0.3364], ["H", 0.5, 0.8333, 0.3364], ["H", 0.5, 0.3333, 0.3364], ["H", 0.6667, 0.6667, 0.3364], ["H", 0.8333, 0.0, 0.3364], ["H", 0.6667, 0.1667, 0.3364], ["H", 0.8333, 0.5, 0.3364], ["H", 0.0, 0.8333, 0.3364], ["H", 0.0, 0.3333, 0.3364], ["Si", 0.9981, 0.5009, 0.0009], ["Si", 0.1715, 0.8358, 0.0004], ["Si", 0.002, 0.0015, 0.9983], ["Si", 0.1692, 0.3369, 0.9988], ["Si", 0.3323, 0.6664, 0.9993], ["Si", 0.3425, 0.1715, 0.9972], ["Si", 0.5051, 0.5052, 0.999], ["Si", 0.6664, 0.8339, 0.0018], ["Si", 0.5022, 0.0016, 0.9997], ["Si", 0.6703, 0.3384, 0.0002], ["Si", 0.8338, 0.669, 0.0005], ["Si", 0.8354, 0.1692, 0.0008], ["C", 0.1673, 0.6676, 0.0134], ["C", 0.3365, 0.0028, 0.0129], ["C", 0.1708, 0.169, 0.0109], ["C", 0.3355, 0.5022, 0.0125], ["C", 0.4981, 0.8335, 0.0133], ["C", 0.5027, 0.3373, 0.0131], ["C", 0.6681, 0.6691, 0.0144], ["C", 0.8364, 0.002, 0.0137], ["C", 0.6676, 0.1682, 0.0131], ["C", 0.8348, 0.5027, 0.0142], ["C", 0.0043, 0.8368, 0.013], ["C", 0.0021, 0.3352, 0.0136], ["Si", 0.1668, 0.6669, 0.0542], ["Si", 0.3339, 0.0008, 0.0538], ["Si", 0.1677, 0.1671, 0.053], ["Si", 0.3338, 0.5003, 0.0536], ["Si", 0.4991, 0.8331, 0.0542], ["Si", 0.5001, 0.334, 0.0537], ["Si", 0.6666, 0.6666, 0.0544], ["Si", 0.8344, 0.0004, 0.0542], ["Si", 0.6665, 0.1668, 0.054], ["Si", 0.8333, 0.5003, 0.0544], ["Si", 0.0009, 0.8344, 0.0539], ["Si", 0.0005, 0.3335, 0.0542], ["C", 0.1667, 0.5, 0.0676], ["C", 0.3333, 0.8333, 0.0676], ["C", 0.1667, 1.0, 0.0676], ["C", 0.3333, 0.3333, 0.0676], ["C", 0.5, 0.6667, 0.0676], ["C", 0.5, 0.1667, 0.0676], ["C", 0.6667, 0.5, 0.0676], ["C", 0.8333, 0.8333, 0.0676], ["C", 0.6667, 1.0, 0.0676], ["C", 0.8333, 0.3333, 0.0676], ["C", 0.0, 0.6667, 0.0676], ["C", 0.0, 0.1667, 0.0676], ["Si", 0.1667, 0.5, 0.1084], ["Si", 0.3333, 0.8333, 0.1084], ["Si", 0.1667, 1.0, 0.1084], ["Si", 0.3333, 0.3333, 0.1084], ["Si", 0.5, 0.6667, 0.1084], ["Si", 0.5, 0.1667, 0.1084], ["Si", 0.6667, 0.5, 0.1084], ["Si", 0.8333, 0.8333, 0.1084], ["Si", 0.6667, 1.0, 0.1084], ["Si", 0.8333, 0.3333, 0.1084], ["Si", 0.0, 0.6667, 0.1084], ["Si", 0.0, 0.1667, 0.1084], ["C", 0.1667, 0.6667, 0.1219], ["C", 0.3333, 0.0, 0.1219], ["C", 0.1667, 0.1667, 0.1219], ["C", 0.3333, 0.5, 0.1219], ["C", 0.5, 0.8333, 0.1219], ["C", 0.5, 0.3333, 0.1219], ["C", 0.6667, 0.6667, 0.1219], ["C", 0.8333, 0.0, 0.1219], ["C", 0.6667, 0.1667, 0.1219], ["C", 0.8333, 0.5, 0.1219], ["C", 0.0, 0.8333, 0.1219], ["C", 0.0, 0.3333, 0.1219], ["Si", 0.1667, 0.6667, 0.1625], ["Si", 0.3333, 0.0, 0.1625], ["Si", 0.1667, 0.1667, 0.1625], ["Si", 0.3333, 0.5, 0.1625], ["Si", 0.5, 0.8333, 0.1625], ["Si", 0.5, 0.3333, 0.1625], ["Si", 0.6667, 0.6667, 0.1625], ["Si", 0.8333, 0.0, 0.1625], ["Si", 0.6667, 0.1667, 0.1625], ["Si", 0.8333, 0.5, 0.1625], ["Si", 0.0, 0.8333, 0.1625], ["Si", 0.0, 0.3333, 0.1625], ["C", 1.0, 0.5, 0.176], ["C", 0.1667, 0.8333, 0.176], ["C", 0.0, 0.0, 0.176], ["C", 0.1667, 0.3333, 0.176], ["C", 0.3333, 0.6667, 0.176], ["C", 0.3333, 0.1667, 0.176], ["C", 0.5, 0.5, 0.176], ["C", 0.6667, 0.8333, 0.176], ["C", 0.5, 1.0, 0.176], ["C", 0.6667, 0.3333, 0.176], ["C", 0.8333, 0.6667, 0.176], ["C", 0.8333, 0.1667, 0.176], ["Si", 1.0, 0.5, 0.2167], ["Si", 0.1667, 0.8333, 0.2167], ["Si", 0.0, 0.0, 0.2167], ["Si", 0.1667, 0.3333, 0.2167], ["Si", 0.3333, 0.6667, 0.2167], ["Si", 0.3333, 0.1667, 0.2167], ["Si", 0.5, 0.5, 0.2167], ["Si", 0.6667, 0.8333, 0.2167], ["Si", 0.5, 1.0, 0.2167], ["Si", 0.6667, 0.3333, 0.2167], ["Si", 0.8333, 0.6667, 0.2167], ["Si", 0.8333, 0.1667, 0.2167], ["C", 0.1667, 0.6667, 0.2303], ["C", 0.3333, 0.0, 0.2303], ["C", 0.1667, 0.1667, 0.2303], ["C", 0.3333, 0.5, 0.2303], ["C", 0.5, 0.8333, 0.2303], ["C", 0.5, 0.3333, 0.2303], ["C", 0.6667, 0.6667, 0.2303], ["C", 0.8333, 0.0, 0.2303], ["C", 0.6667, 0.1667, 0.2303], ["C", 0.8333, 0.5, 0.2303], ["C", 0.0, 0.8333, 0.2303], ["C", 0.0, 0.3333, 0.2303], ["H", 0.1667, 0.6667, 0.2533], ["H", 0.3333, 0.0, 0.2533], ["H", 0.1667, 0.1667, 0.2533], ["H", 0.3333, 0.5, 0.2533], ["H", 0.5, 0.8333, 0.2533], ["H", 0.5, 0.3333, 0.2533], ["H", 0.6667, 0.6667, 0.2533], ["H", 0.8333, 0.0, 0.2533], ["H", 0.6667, 0.1667, 0.2533], ["H", 0.8333, 0.5, 0.2533], ["H", 0.0, 0.8333, 0.2533], ["H", 0.0, 0.3333, 0.2533], ["O", 0.8811, 0.8125, 0.7852], ["O", 0.3867, 0.4992, 0.8541], ["Hf", 0.943, 0.2291, 0.8217], ["Hf", 0.1567, 0.9915, 0.6494], ["O", 0.6092, 0.7727, 0.7589], ["Hf", 0.3598, 0.8367, 0.9363], ["O", 0.1673, 0.3539, 0.9635], ["O", 0.6867, 0.2025, 0.9072], ["O", 0.9623, 0.5505, 0.8558], ["O", 0.2596, 0.9689, 0.7914], ["N", 0.4114, 0.2554, 0.7174], ["Si", 0.2843, 0.0642, 0.7199], ["O", 0.9886, 0.9765, 0.6778], ["O", 0.9899, 0.5, 0.6261], ["O", 0.7165, 0.3719, 0.7282], ["O", 0.8354, 0.1627, 0.9653], ["N", 0.1808, 0.3572, 0.6247], ["O", 0.0086, 0.0043, 0.6237], ["O", 0.5625, 0.384, 0.9145], ["Hf", 0.6664, 0.968, 0.7702], ["O", 0.9286, 0.3748, 0.7959], ["O", 0.5213, 0.5219, 0.9642], ["O", 0.0992, 0.8989, 0.9006], ["O", 0.8167, 0.0582, 0.7995], ["O", 0.2098, 0.8391, 0.8582], ["Hf", 0.6745, 0.1609, 0.6509], ["O", 0.093, 0.6966, 0.8033], ["Hf", 0.289, 0.8274, 0.8202], ["Hf", 0.6756, 0.6343, 0.7754], ["Si", 0.8185, 0.1964, 0.8931], ["O", 0.6837, 0.7235, 0.6727], ["O", 0.404, 0.3082, 0.8221], ["O", 0.7833, 0.6496, 0.6256], ["Hf", 0.8697, 0.4969, 0.8179], ["Si", 0.401, 0.4013, 0.7313], ["O", 0.0008, 0.6772, 0.7404], ["O", 0.2686, 0.2125, 0.8707], ["O", 0.756, 0.6807, 0.7308], ["Hf", 0.8995, 0.4664, 0.7478], ["Si", 0.6372, 0.8387, 0.8945], ["O", 0.3702, 0.1744, 0.9628], ["O", 0.4639, 0.5396, 0.7098], ["O", 0.385, 0.0231, 0.9123], ["Si", 0.2997, 0.3281, 0.8448], ["O", 0.6394, 0.4165, 0.6784], ["Hf", 0.5401, 0.2157, 0.9349], ["Hf", 0.1033, 0.4565, 0.938], ["O", 0.258, 0.0042, 0.687], ["N", 0.9889, 0.9901, 0.9602], ["Hf", 0.8161, 0.9947, 0.9448], ["O", 0.6768, 0.3421, 0.9652], ["Hf", 0.674, 0.5735, 0.9342], ["Si", 0.4931, 0.6568, 0.8386], ["Si", 0.6513, 0.6848, 0.6397], ["O", 0.5288, 0.8739, 0.7133], ["Si", 0.3154, 0.5081, 0.6423], ["Hf", 0.6154, 0.7396, 0.7126], ["Hf", 0.0488, 0.6883, 0.8866], ["O", 0.7984, 0.5297, 0.7806], ["Si", 0.6384, 0.0433, 0.7076], ["N", 0.1202, 0.9709, 0.7368], ["Hf", 0.9472, 0.8158, 0.7109], ["O", 0.1542, 0.8377, 0.6253], ["O", 0.3868, 0.7176, 0.828], ["O", 0.6625, 0.8422, 0.9667], ["O", 0.5216, 0.0198, 0.625], ["O", 0.7752, 0.0162, 0.8996], ["O", 0.6047, 0.7761, 0.8625], ["O", 0.9961, 0.496, 0.9655], ["O", 0.8475, 0.2126, 0.8585], ["O", 0.7102, 0.1108, 0.7392], ["O", 0.707, 0.7658, 0.9148], ["Hf", 0.0213, 0.349, 0.6509], ["O", 0.3932, 0.0266, 0.7403], ["O", 0.1752, 0.653, 0.9141], ["O", 0.836, 0.9435, 0.7189], ["O", 0.8446, 0.1839, 0.6245], ["O", 0.9506, 0.6904, 0.6791], ["O", 0.1786, 0.8353, 0.9635], ["O", 0.0397, 0.4346, 0.7249], ["O", 0.4971, 0.996, 0.9636], ["O", 0.6746, 0.8293, 0.6232], ["O", 0.4259, 0.0861, 0.8413], ["O", 0.0217, 0.2282, 0.6904], ["O", 0.3139, 0.1494, 0.6263], ["O", 0.9708, 0.3029, 0.91], ["Hf", 0.826, 0.5176, 0.6568], ["Si", 0.5833, 0.3048, 0.7052], ["N", 0.2172, 0.4793, 0.6745], ["O", 0.3258, 0.653, 0.6258], ["O", 0.1448, 0.2848, 0.8294], ["O", 0.228, 0.351, 0.7309], ["N", 0.8349, 0.6694, 0.9644], ["Si", 0.5083, 0.2386, 0.8222], ["Hf", 0.0576, 0.8297, 0.7719], ["Hf", 0.0062, 0.8225, 0.9424], ["O", 0.6723, 0.3541, 0.8314], ["O", 0.5914, 0.6461, 0.8137], ["O", 0.4967, 0.8291, 0.9093], ["O", 0.5745, 0.1477, 0.693], ["N", 0.4882, 0.5337, 0.6299], ["N", 0.7482, 0.0563, 0.679], ["Hf", 0.286, 0.0386, 0.8781], ["O", 0.6831, 0.334, 0.6254], ["O", 0.85, 0.3529, 0.6702], ["O", 0.5192, 0.2012, 0.7881], ["Si", 0.897, 0.0508, 0.6908], ["Si", 0.415, 0.0447, 0.7743], ["Si", 0.1423, 0.389, 0.7068], ["O", 0.4757, 0.9388, 0.7867], ["O", 0.3172, 0.6675, 0.9633], ["O", 0.4902, 0.4599, 0.761], ["O", 0.8853, 0.6451, 0.912]]}, "structure_after_r2scan": {"lattice_angstrom": [[9.228, 5.328, 0.0], [-9.228, 5.328, 0.0], [0.0, 0.0, 46.473]], "sites_fractional": [["Si", 0.9986, 0.4998, 0.5903], ["Si", 0.163, 0.8315, 0.5903], ["Si", 0.9995, 0.0005, 0.5898], ["Si", 0.1678, 0.334, 0.5884], ["Si", 0.3306, 0.6643, 0.5905], ["Si", 0.3286, 0.1629, 0.5913], ["Si", 0.4931, 0.5008, 0.5913], ["Si", 0.666, 0.8341, 0.5884], ["Si", 0.4993, 0.9995, 0.5899], ["Si", 0.6659, 0.3304, 0.5901], ["Si", 0.8248, 0.6644, 0.5889], ["Si", 0.835, 0.1675, 0.5883], ["C", 0.165, 0.6661, 0.5771], ["C", 0.3316, 0.9984, 0.5768], ["C", 0.1659, 0.1659, 0.5758], ["C", 0.3326, 0.5012, 0.5753], ["C", 0.4974, 0.832, 0.5769], ["C", 0.4978, 0.3332, 0.5787], ["C", 0.6613, 0.6644, 0.5756], ["C", 0.8328, 0.0003, 0.576], ["C", 0.6662, 0.1659, 0.5758], ["C", 0.8314, 0.5001, 0.577], ["C", 0.995, 0.8301, 0.5766], ["C", 0.9995, 0.3346, 0.5758], ["Si", 0.1665, 0.6664, 0.536], ["Si", 0.333, 0.9997, 0.536], ["Si", 0.1668, 0.1664, 0.5356], ["Si", 0.3338, 0.5004, 0.5353], ["Si", 0.499, 0.8328, 0.5358], ["Si", 0.4991, 0.3333, 0.5365], ["Si", 0.6651, 0.6656, 0.5353], ["Si", 0.8335, 0.0002, 0.5354], ["Si", 0.6665, 0.1665, 0.5354], ["Si", 0.8332, 0.5001, 0.5358], ["Si", 0.9989, 0.8325, 0.5358], ["Si", 1.0, 0.3338, 0.5353], ["C", 0.1667, 0.5, 0.5221], ["C", 0.3333, 0.8333, 0.5221], ["C", 0.1667, 1.0, 0.5221], ["C", 0.3333, 0.3333, 0.5221], ["C", 0.5, 0.6667, 0.5221], ["C", 0.5, 0.1667, 0.5221], ["C", 0.6667, 0.5, 0.5221], ["C", 0.8333, 0.8333, 0.5221], ["C", 0.6667, 1.0, 0.5221], ["C", 0.8333, 0.3333, 0.5221], ["C", 0.0, 0.6667, 0.5221], ["C", 0.0, 0.1667, 0.5221], ["Si", 0.1667, 0.5, 0.4813], ["Si", 0.3333, 0.8333, 0.4813], ["Si", 0.1667, 1.0, 0.4813], ["Si", 0.3333, 0.3333, 0.4813], ["Si", 0.5, 0.6667, 0.4813], ["Si", 0.5, 0.1667, 0.4813], ["Si", 0.6667, 0.5, 0.4813], ["Si", 0.8333, 0.8333, 0.4813], ["Si", 0.6667, 1.0, 0.4813], ["Si", 0.8333, 0.3333, 0.4813], ["Si", 0.0, 0.6667, 0.4813], ["Si", 0.0, 0.1667, 0.4813], ["C", 0.1667, 0.6667, 0.4677], ["C", 0.3333, 0.0, 0.4677], ["C", 0.1667, 0.1667, 0.4677], ["C", 0.3333, 0.5, 0.4677], ["C", 0.5, 0.8333, 0.4677], ["C", 0.5, 0.3333, 0.4677], ["C", 0.6667, 0.6667, 0.4677], ["C", 0.8333, 0.0, 0.4677], ["C", 0.6667, 0.1667, 0.4677], ["C", 0.8333, 0.5, 0.4677], ["C", 0.0, 0.8333, 0.4677], ["C", 0.0, 0.3333, 0.4677], ["Si", 0.1667, 0.6667, 0.4271], ["Si", 0.3333, 0.0, 0.4271], ["Si", 0.1667, 0.1667, 0.4271], ["Si", 0.3333, 0.5, 0.4271], ["Si", 0.5, 0.8333, 0.4271], ["Si", 0.5, 0.3333, 0.4271], ["Si", 0.6667, 0.6667, 0.4271], ["Si", 0.8333, 0.0, 0.4271], ["Si", 0.6667, 0.1667, 0.4271], ["Si", 0.8333, 0.5, 0.4271], ["Si", 0.0, 0.8333, 0.4271], ["Si", 0.0, 0.3333, 0.4271], ["C", 1.0, 0.5, 0.4137], ["C", 0.1667, 0.8333, 0.4137], ["C", 0.0, 0.0, 0.4137], ["C", 0.1667, 0.3333, 0.4137], ["C", 0.3333, 0.6667, 0.4137], ["C", 0.3333, 0.1667, 0.4137], ["C", 0.5, 0.5, 0.4137], ["C", 0.6667, 0.8333, 0.4137], ["C", 0.5, 1.0, 0.4137], ["C", 0.6667, 0.3333, 0.4137], ["C", 0.8333, 0.6667, 0.4137], ["C", 0.8333, 0.1667, 0.4137], ["Si", 1.0, 0.5, 0.373], ["Si", 0.1667, 0.8333, 0.373], ["Si", 0.0, 0.0, 0.373], ["Si", 0.1667, 0.3333, 0.373], ["Si", 0.3333, 0.6667, 0.373], ["Si", 0.3333, 0.1667, 0.373], ["Si", 0.5, 0.5, 0.373], ["Si", 0.6667, 0.8333, 0.373], ["Si", 0.5, 1.0, 0.373], ["Si", 0.6667, 0.3333, 0.373], ["Si", 0.8333, 0.6667, 0.373], ["Si", 0.8333, 0.1667, 0.373], ["C", 0.1667, 0.6667, 0.3594], ["C", 0.3333, 0.0, 0.3594], ["C", 0.1667, 0.1667, 0.3594], ["C", 0.3333, 0.5, 0.3594], ["C", 0.5, 0.8333, 0.3594], ["C", 0.5, 0.3333, 0.3594], ["C", 0.6667, 0.6667, 0.3594], ["C", 0.8333, 0.0, 0.3594], ["C", 0.6667, 0.1667, 0.3594], ["C", 0.8333, 0.5, 0.3594], ["C", 0.0, 0.8333, 0.3594], ["C", 0.0, 0.3333, 0.3594], ["H", 0.1667, 0.6667, 0.3364], ["H", 0.3333, 0.0, 0.3364], ["H", 0.1667, 0.1667, 0.3364], ["H", 0.3333, 0.5, 0.3364], ["H", 0.5, 0.8333, 0.3364], ["H", 0.5, 0.3333, 0.3364], ["H", 0.6667, 0.6667, 0.3364], ["H", 0.8333, 0.0, 0.3364], ["H", 0.6667, 0.1667, 0.3364], ["H", 0.8333, 0.5, 0.3364], ["H", 0.0, 0.8333, 0.3364], ["H", 0.0, 0.3333, 0.3364], ["Si", 0.9976, 0.4983, 0.0013], ["Si", 0.17, 0.8325, 0.0004], ["Si", 0.0012, 0.9994, 0.998], ["Si", 0.1693, 0.3358, 0.9992], ["Si", 0.3332, 0.6648, 0.0004], ["Si", 0.3411, 0.1686, 0.9974], ["Si", 0.5042, 0.5028, 0.9993], ["Si", 0.6671, 0.8344, 0.0011], ["Si", 0.5005, 0.9982, 0.9995], ["Si", 0.6689, 0.3362, 0.9998], ["Si", 0.8328, 0.6666, 0.0009], ["Si", 0.8361, 0.1688, 0.0014], ["C", 0.1666, 0.6655, 0.0135], ["C", 0.3352, 0.9999, 0.0129], ["C", 0.1701, 0.1673, 0.0108], ["C", 0.3356, 0.5002, 0.0129], ["C", 0.4993, 0.8326, 0.0136], ["C", 0.5019, 0.335, 0.0131], ["C", 0.6673, 0.6687, 0.0141], ["C", 0.8364, 0.0012, 0.0137], ["C", 0.6668, 0.1666, 0.0127], ["C", 0.8334, 0.4998, 0.0142], ["C", 0.0037, 0.835, 0.0129], ["C", 0.0025, 0.3342, 0.0141], ["Si", 0.1665, 0.6665, 0.0543], ["Si", 0.3337, 0.0002, 0.0538], ["Si", 0.1674, 0.1666, 0.053], ["Si", 0.3338, 0.4998, 0.0538], ["Si", 0.4995, 0.833, 0.0542], ["Si", 0.5001, 0.3336, 0.0537], ["Si", 0.6665, 0.6668, 0.0543], ["Si", 0.8344, 1.0, 0.0542], ["Si", 0.6661, 0.1664, 0.0539], ["Si", 0.8329, 0.4996, 0.0544], ["Si", 0.0009, 0.8341, 0.0539], ["Si", 0.0006, 0.3333, 0.0544], ["C", 0.1667, 0.5, 0.0676], ["C", 0.3333, 0.8333, 0.0676], ["C", 0.1667, 1.0, 0.0676], ["C", 0.3333, 0.3333, 0.0676], ["C", 0.5, 0.6667, 0.0676], ["C", 0.5, 0.1667, 0.0676], ["C", 0.6667, 0.5, 0.0676], ["C", 0.8333, 0.8333, 0.0676], ["C", 0.6667, 1.0, 0.0676], ["C", 0.8333, 0.3333, 0.0676], ["C", 0.0, 0.6667, 0.0676], ["C", 0.0, 0.1667, 0.0676], ["Si", 0.1667, 0.5, 0.1084], ["Si", 0.3333, 0.8333, 0.1084], ["Si", 0.1667, 1.0, 0.1084], ["Si", 0.3333, 0.3333, 0.1084], ["Si", 0.5, 0.6667, 0.1084], ["Si", 0.5, 0.1667, 0.1084], ["Si", 0.6667, 0.5, 0.1084], ["Si", 0.8333, 0.8333, 0.1084], ["Si", 0.6667, 1.0, 0.1084], ["Si", 0.8333, 0.3333, 0.1084], ["Si", 0.0, 0.6667, 0.1084], ["Si", 0.0, 0.1667, 0.1084], ["C", 0.1667, 0.6667, 0.1219], ["C", 0.3333, 0.0, 0.1219], ["C", 0.1667, 0.1667, 0.1219], ["C", 0.3333, 0.5, 0.1219], ["C", 0.5, 0.8333, 0.1219], ["C", 0.5, 0.3333, 0.1219], ["C", 0.6667, 0.6667, 0.1219], ["C", 0.8333, 0.0, 0.1219], ["C", 0.6667, 0.1667, 0.1219], ["C", 0.8333, 0.5, 0.1219], ["C", 0.0, 0.8333, 0.1219], ["C", 0.0, 0.3333, 0.1219], ["Si", 0.1667, 0.6667, 0.1625], ["Si", 0.3333, 0.0, 0.1625], ["Si", 0.1667, 0.1667, 0.1625], ["Si", 0.3333, 0.5, 0.1625], ["Si", 0.5, 0.8333, 0.1625], ["Si", 0.5, 0.3333, 0.1625], ["Si", 0.6667, 0.6667, 0.1625], ["Si", 0.8333, 0.0, 0.1625], ["Si", 0.6667, 0.1667, 0.1625], ["Si", 0.8333, 0.5, 0.1625], ["Si", 0.0, 0.8333, 0.1625], ["Si", 0.0, 0.3333, 0.1625], ["C", 1.0, 0.5, 0.176], ["C", 0.1667, 0.8333, 0.176], ["C", 0.0, 0.0, 0.176], ["C", 0.1667, 0.3333, 0.176], ["C", 0.3333, 0.6667, 0.176], ["C", 0.3333, 0.1667, 0.176], ["C", 0.5, 0.5, 0.176], ["C", 0.6667, 0.8333, 0.176], ["C", 0.5, 1.0, 0.176], ["C", 0.6667, 0.3333, 0.176], ["C", 0.8333, 0.6667, 0.176], ["C", 0.8333, 0.1667, 0.176], ["Si", 1.0, 0.5, 0.2167], ["Si", 0.1667, 0.8333, 0.2167], ["Si", 0.0, 0.0, 0.2167], ["Si", 0.1667, 0.3333, 0.2167], ["Si", 0.3333, 0.6667, 0.2167], ["Si", 0.3333, 0.1667, 0.2167], ["Si", 0.5, 0.5, 0.2167], ["Si", 0.6667, 0.8333, 0.2167], ["Si", 0.5, 1.0, 0.2167], ["Si", 0.6667, 0.3333, 0.2167], ["Si", 0.8333, 0.6667, 0.2167], ["Si", 0.8333, 0.1667, 0.2167], ["C", 0.1667, 0.6667, 0.2303], ["C", 0.3333, 0.0, 0.2303], ["C", 0.1667, 0.1667, 0.2303], ["C", 0.3333, 0.5, 0.2303], ["C", 0.5, 0.8333, 0.2303], ["C", 0.5, 0.3333, 0.2303], ["C", 0.6667, 0.6667, 0.2303], ["C", 0.8333, 0.0, 0.2303], ["C", 0.6667, 0.1667, 0.2303], ["C", 0.8333, 0.5, 0.2303], ["C", 0.0, 0.8333, 0.2303], ["C", 0.0, 0.3333, 0.2303], ["H", 0.1667, 0.6667, 0.2533], ["H", 0.3333, 0.0, 0.2533], ["H", 0.1667, 0.1667, 0.2533], ["H", 0.3333, 0.5, 0.2533], ["H", 0.5, 0.8333, 0.2533], ["H", 0.5, 0.3333, 0.2533], ["H", 0.6667, 0.6667, 0.2533], ["H", 0.8333, 0.0, 0.2533], ["H", 0.6667, 0.1667, 0.2533], ["H", 0.8333, 0.5, 0.2533], ["H", 0.0, 0.8333, 0.2533], ["H", 0.0, 0.3333, 0.2533], ["O", 0.8868, 0.7829, 0.7847], ["O", 0.3858, 0.4745, 0.8542], ["Hf", 0.9445, 0.2012, 0.8209], ["Hf", 0.1574, 0.9868, 0.649], ["O", 0.6193, 0.7511, 0.7589], ["Hf", 0.3544, 0.8194, 0.9369], ["O", 0.1653, 0.35, 0.9638], ["O", 0.6765, 0.1747, 0.9067], ["O", 0.9402, 0.5234, 0.8578], ["O", 0.2803, 0.9139, 0.7873], ["N", 0.4095, 0.2388, 0.7169], ["Si", 0.2897, 0.0449, 0.7199], ["O", 0.9846, 0.9576, 0.6796], ["O", 0.9883, 0.4917, 0.6262], ["O", 0.7103, 0.3655, 0.7273], ["O", 0.8439, 0.1698, 0.9658], ["N", 0.18, 0.3528, 0.6246], ["O", 0.0085, 0.0014, 0.6244], ["O", 0.5538, 0.3614, 0.914], ["Hf", 0.7144, 0.9635, 0.7624], ["O", 0.9277, 0.3476, 0.7967], ["O", 0.5193, 0.5129, 0.9645], ["O", 0.0862, 0.8757, 0.8995], ["O", 0.8478, 0.0408, 0.7954], ["O", 0.2052, 0.8072, 0.8602], ["Hf", 0.6751, 0.1504, 0.6498], ["O", 0.0858, 0.6681, 0.8067], ["Hf", 0.2853, 0.7998, 0.8223], ["Hf", 0.6768, 0.6123, 0.7763], ["Si", 0.8036, 0.1628, 0.8916], ["O", 0.6833, 0.7167, 0.6729], ["O", 0.4014, 0.2803, 0.8225], ["O", 0.7832, 0.6442, 0.6257], ["Hf", 0.86, 0.4624, 0.8189], ["Si", 0.4006, 0.3839, 0.7316], ["O", 0.9937, 0.642, 0.7413], ["O", 0.2659, 0.188, 0.8711], ["O", 0.7622, 0.6685, 0.7289], ["Hf", 0.8866, 0.427, 0.748], ["Si", 0.6258, 0.808, 0.8954], ["O", 0.3669, 0.1671, 0.963], ["O", 0.4652, 0.525, 0.7106], ["O", 0.3751, 0.0042, 0.9126], ["Si", 0.2994, 0.3035, 0.8451], ["O", 0.6352, 0.4037, 0.677], ["Hf", 0.5315, 0.1971, 0.9353], ["Hf", 0.0784, 0.4255, 0.9379], ["O", 0.2575, 0.9913, 0.6865], ["N", 0.986, 0.9848, 0.96], ["Hf", 0.8235, 0.0056, 0.944], ["O", 0.6717, 0.3391, 0.9644], ["Hf", 0.6703, 0.5483, 0.9353], ["Si", 0.4915, 0.6315, 0.8385], ["Si", 0.6519, 0.6795, 0.6396], ["O", 0.566, 0.8873, 0.7192], ["Si", 0.3154, 0.5028, 0.642], ["Hf", 0.6183, 0.7225, 0.7133], ["Hf", 0.0381, 0.6621, 0.8878], ["O", 0.7922, 0.4972, 0.7814], ["Si", 0.6602, 0.0536, 0.7081], ["N", 0.129, 0.9419, 0.7377], ["Hf", 0.9559, 0.7975, 0.7111], ["O", 0.1538, 0.8336, 0.6253], ["O", 0.3868, 0.6918, 0.8267], ["O", 0.6699, 0.8532, 0.966], ["O", 0.5193, 0.0109, 0.6249], ["O", 0.7638, 0.9857, 0.8987], ["O", 0.5964, 0.7511, 0.8628], ["O", 0.9912, 0.4872, 0.9658], ["O", 0.8406, 0.183, 0.8575], ["O", 0.7482, 0.1396, 0.7375], ["O", 0.6915, 0.7306, 0.915], ["Hf", 0.0211, 0.3395, 0.6513], ["O", 0.4082, 0.0126, 0.7375], ["O", 0.1637, 0.6239, 0.9151], ["O", 0.8461, 0.9481, 0.7227], ["O", 0.8456, 0.177, 0.6243], ["O", 0.9537, 0.6743, 0.6789], ["O", 0.1729, 0.8274, 0.9634], ["O", 0.0385, 0.4158, 0.7247], ["O", 0.4926, 0.988, 0.9633], ["O", 0.6753, 0.8248, 0.6235], ["O", 0.4091, 0.0469, 0.8396], ["O", 0.0302, 0.2157, 0.6903], ["O", 0.3134, 0.1454, 0.6263], ["O", 0.9524, 0.2564, 0.911], ["Hf", 0.8249, 0.506, 0.6558], ["Si", 0.5805, 0.2938, 0.7039], ["N", 0.2192, 0.469, 0.6748], ["O", 0.3237, 0.6474, 0.6259], ["O", 0.1448, 0.2624, 0.8301], ["O", 0.2289, 0.3374, 0.7315], ["N", 0.8334, 0.6647, 0.9649], ["Si", 0.4982, 0.2026, 0.821], ["Hf", 0.0618, 0.7923, 0.7721], ["Hf", 0.0002, 0.8128, 0.9424], ["O", 0.6632, 0.31, 0.8311], ["O", 0.5942, 0.6185, 0.8147], ["O", 0.4872, 0.8061, 0.9095], ["O", 0.5818, 0.1405, 0.6923], ["N", 0.4886, 0.5304, 0.6298], ["N", 0.7568, 0.0501, 0.6789], ["Hf", 0.2753, 0.0102, 0.8781], ["O", 0.6824, 0.3241, 0.6253], ["O", 0.8499, 0.3434, 0.6701], ["O", 0.5048, 0.1711, 0.7868], ["Si", 0.9014, 0.0408, 0.6922], ["Si", 0.4383, 0.0156, 0.7713], ["Si", 0.1462, 0.3771, 0.7069], ["O", 0.5354, 0.9457, 0.781], ["O", 0.3247, 0.668, 0.9649], ["O", 0.4918, 0.4411, 0.761], ["O", 0.8805, 0.623, 0.9141]]}, "definitions": "The barrier for holes is the channel's valence edge less the insulator's, and that for electrons is the insulator's conduction edge less the channel's. By our own rule, the glass's valence edge passes over one filled level for every 20 anions, which in oxides usually puts it 0.2 to 0.7 eV under the highest, and with nitrogen can put it further. Its conduction edge passes over up to as many empty levels that are spread over fewer than ten atoms.", "run_times": ["r²SCAN and HSE06 on the channel's crystal (8 atoms): 8 s on 16 vCPUs (Intel Xeon).", "melt, quench and vibrations of the glass with PET-MAD, 6 runs (102 atoms): 2,027 to 3,447 s each on 4 vCPUs (AMD EPYC).", "r²SCAN relaxation of the glass in the DFT code, 6 runs (102 atoms): 190 to 937 s each on 16 vCPUs (AMD EPYC, Intel Xeon).", "levels of the glass in the DFT code, once with HSE06 and twice with dielectric-dependent PBE0, 6 runs (102 atoms): 334 to 642 s each on 16 vCPUs (AMD EPYC).", "melt and quench of the insulator on the channel with PET-MAD, 10 runs (281 atoms): 1,062 to 3,410 s each on 16 vCPUs (AMD EPYC, Intel Xeon).", "r²SCAN relaxation of the stack in the DFT code, 10 runs (377 atoms): 217 to 727 s each on 16 vCPUs (AMD EPYC, Intel Xeon)."]}